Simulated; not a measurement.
{"formula": "Mn2Zn6Al", "space_group": "Fmmm", "property": "electric field gradients and quadrupole couplings", "method": {"name": "r²SCAN", "program": "dft", "known_error": "In our tests on 74 crystals, none a known magnet or with a U, 83 quadrupole couplings lay typically 10% from the measured ones, but small ones can be far off, and in four salts with nearly degenerate d orbitals Fe's Mössbauer splittings were mostly 1.6 to 3 times too large."}, "notes": ["The gradients are for atoms at rest. Vzz is the tensor's principal value of largest size. A coupling is the size of eQVzz/h, for the isotope's tabulated quadrupole moment Q (Stone, IAEA, INDC(NDS)-0833, 2021). A site's number counts its element's sites in the structure's order.", "The gradients are those of the magnetic state, whose order, uneven filling of the orbitals or slight distortion can give a site a gradient or an asymmetry that the structure's symmetry forbids. Where it makes a site's atoms differ, the largest is given. An NQR line leaves out the hyperfine field of that order, which would split it.", "The remaining notes are on the crystal's structure and ground state.", "r²SCAN can give a metal moments that are too large, or that the real one lacks, and can choose the wrong order."], "caution": "Some of these results are doubtful; see the notes after them.", "structure": {"cell": {"a": 3.823, "b": 11.531, "c": 11.425}, "sites": [["Mn", "8h", 0, 0.3378, 0], ["Zn", "8i", 0, 0, 0.33], ["Zn", "16m", 0, 0.1684, 0.1662], ["Al", "4a", 0, 0, 0]], "relaxed_in": "r²SCAN", "starting_structure": "a calculated one from the Alexandria database"}, "values": {"sites": {"Mn": {"Vzz_1e21_V_per_m2": 2.53, "asymmetry": 0.24, "isotope": "55Mn", "quadrupole_coupling_size_MHz": 20.2, "highest_NQR_line_MHz": 6.0}, "Zn1": {"Vzz_1e21_V_per_m2": 1.16, "asymmetry": 0.87, "isotope": "67Zn", "quadrupole_coupling_size_MHz": 3.42, "highest_NQR_line_MHz": 0.925}, "Zn2": {"Vzz_1e21_V_per_m2": -1.26, "asymmetry": 0.76, "isotope": "67Zn", "quadrupole_coupling_size_MHz": 3.71, "highest_NQR_line_MHz": 1.02}, "Al": {"Vzz_1e21_V_per_m2": 1.81, "asymmetry": 0.32, "Vzz_axis": "along c", "isotope": "27Al", "quadrupole_coupling_size_MHz": 6.43, "highest_NQR_line_MHz": 1.89}}}, "ground_state": {"method": "r²SCAN", "program": "dft", "energy_above_hull_meV_per_atom": 28, "magnetic_order": "antiferromagnetic"}, "notes_on_the_results": {"notes": ["By Löwdin's projections, Al's p orbital along the axis of Vzz holds 1.10 electrons, and the two across it 1.11 each on average. These counts move charge from anions to cations, so they compare only between sites with like neighbours, and to about 0.03 electron. In our tests an imbalance of under 0.2 electron followed the gradient poorly.", "At Mn, Zn1 and Zn2, a coarser mesh of k-points may change the gradient by up to a quarter, or by 0.04 × 10²¹ V/m² where it is small.", "Where the asymmetry is near 1, Vzz's sign and axis say little."]}, "run_times": {"this_property": ["r²SCAN single point with electric field gradients, 2 runs (18 atoms, spin-polarised): 26 s (324 k-points) and 56 s (768 k-points) on 16 vCPUs (AMD EPYC).", "r²SCAN single point (18 atoms, 324 k-points, spin-polarised): 47 s on 16 vCPUs (Intel Xeon).", "Together these used 34 vCPU-minutes."]}}